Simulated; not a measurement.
{"formula": "CaPtTeO6", "space_group": "P-31c", "property": "electric field gradients and quadrupole couplings", "method": {"name": "r²SCAN", "program": "dft", "known_error": "In our tests on 74 crystals, 83 quadrupole couplings of various elements lay typically 10% from the measured ones, and within 25% four times in five, though small ones can be far off."}, "notes": ["The gradients are for atoms at rest. Vzz is the tensor's principal value of largest size. A coupling is the size of eQVzz/h, for the isotope's tabulated quadrupole moment Q (Stone, IAEA, INDC(NDS)-0833, 2021).", "Spin–orbit coupling is left out, which can move the gradients at and beside Pt and Te. In our tests it moved some heavy elements' by next to nothing, and Bi's in Bi₂Se₃ by over half.", "The remaining notes are on the crystal's structure and ground state.", "In our tests on compounds of Rh, Ir, Pd, Pt or Au with oxygen or a halogen, the gap in r²SCAN was typically 30 to 50% narrower than HSE06's, which may itself be too wide."], "values": {"sites": {"Ca": {"Vzz_1e21_V_per_m2": -1.65, "asymmetry": 0.0, "isotope": "43Ca", "quadrupole_coupling_size_MHz": 1.62, "highest_NQR_line_MHz": 0.348}, "Pt": {"Vzz_1e21_V_per_m2": null}, "Te": {"Vzz_1e21_V_per_m2": 7.32, "asymmetry": 0.0}, "O": {"Vzz_1e21_V_per_m2": -13.4, "asymmetry": 0.6, "Vzz_axis": "at 87° to its shortest bond (to Te)", "isotope": "17O", "quadrupole_coupling_size_MHz": 8.32, "highest_NQR_line_MHz": 2.35}}}, "structure": {"cell": {"a": 5.205, "c": 10.028}, "sites": [["Ca", "2b", 0, 0, 0], ["Pt", "2c", "1/3", "2/3", 0.25], ["Te", "2d", "2/3", "1/3", 0.25], ["O", "12i", 0.0099, 0.3678, 0.6433]], "relaxed_in": "r²SCAN", "starting_structure": "a calculated one from the Alexandria database"}, "ground_state": {"method": "r²SCAN", "program": "dft", "energy_above_hull_meV_per_atom": 0, "magnetic_order": "none"}, "notes_on_the_results": {"notes": ["In 10²¹ V/m², Vzz comes out as −0.05 (asymmetry 0.00) at Pt. That isn't given as a value, since it's what is left of large parts that cancel, on which our codes have disagreed.", "By Löwdin's projections, O's p orbital along the axis of Vzz holds 1.88 electrons, and the two across it 1.56 each on average. These counts move charge from anions to cations, so they compare only between sites with like neighbours, and to about 0.03 electron. In our tests such counts followed large changes of a gradient, but not always those of about 10%."]}, "run_times": {"this_property": ["r²SCAN single point with electric field gradients (18 atoms, 196 k-points): 13 s on 4 vCPUs (AMD EPYC).", "r²SCAN single point (18 atoms, 196 k-points): 17 s on 4 vCPUs (AMD EPYC).", "Together these used 2.0 vCPU-minutes."]}}